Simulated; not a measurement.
{"formula": "ZnInGaO4", "space_group": "R3m", "property": "point defect", "of": {"defect": "Zr on In's site"}, "method": {"name": "HSE06 supercell at one k-point, with the atoms relaxed from where r²SCAN left them after a search in PBEsol, and corrected for its size, with r²SCAN's changes of energy in a larger supercell of 175 atoms", "program": "VASP 6.6.1, with our DFT code for the band gap and the permittivities, and pydefect 0.10.1 for the correction", "known_error": "Twenty donors' levels were 0.13 eV from measured ones on average, but the eight deeper than 0.1 eV were 0.3 off and the worst 1.2; those tests had no larger supercell and no relaxation in the hybrid. This method failed a later check on impurities of many sorts, though it would have passed without the cases in Ge. It missed 11 of 52 measured levels, and we allowed at most a fifth. With each missed one put at a band edge, it was off by 17% of the gap on average, and a guess of mid-gap by 24%. That leaves out 54 more, which it hadn't settled or hadn't been run for. Of the 33 in hosts other than Ge it missed 2, and was off by 9%, against that guess's 24%."}, "notes": ["Charges from +1 to −1 were calculated, in a supercell of 63 atoms whose images lie 9.9 Å apart. There, at one mean-value k-point, away from Γ, VASP relaxed 13 defect structures with PBEsol, and then, with r²SCAN, the best at each charge that the defect held. A relaxation stops, often at its first step in the second functional, once it is predicted to gain under 4 meV more in the first or 8 meV in the second, and that gain is counted. One that runs out of steps may have up to 50 meV left. The size correction (after Kumagai and Oba) uses a static permittivity of 9.4 to 13.0 by axis.", "Only the nearest neighbours are listed, so longer bonds may be left out.", "The remaining notes are on the crystal's structure and ground state.", "The gap of an oxide of Zn, Cd, In or tetravalent Sn in r²SCAN is often half the real one."], "caution": "Some of these results are doubtful; see the notes after them.", "structure": {"cell": {"a": 3.311, "c": 25.764}, "sites": [["Zn", "3a", 0, 0, 0], ["In", "3a", 0, 0, 0.2157], ["Ga", "3a", 0, 0, 0.4316], ["O", "3a", 0, 0, 0.0977], ["O", "3a", 0, 0, 0.3553], ["O", "3a", 0, 0, 0.5074], ["O", "3a", 0, 0, 0.9235]], "relaxed_in": "r²SCAN", "starting_structure": "a calculated one from the Materials Project"}, "values": {"host_band_gap_eV": 3.03, "stable_charges": [1, 0], "further_charges_may_be_stable": true, "transition_levels": [{"charges": "+1/0", "above_valence_band_eV": 3.0, "below_conduction_band_eV": 0.03, "kind": "shallow donor"}]}, "ground_state": {"method": "r²SCAN", "program": "our DFT code", "energy_above_hull_meV_per_atom": 22, "magnetic_order": "none"}, "notes_on_the_results": {"notes": ["VASP then relaxed the perfect cell and two of the defect's structures in HSE06, on the same lattice. The perfect cell's atoms moved by up to 0.02 Å, which gained 0.02 eV, and the defect's structures were given the same moves beforehand. The valence-band top is the perfect cell's highest level, moved by r²SCAN's step from its k-point to the true top. The gap of 3.03 eV is HSE06's by our DFT code on r²SCAN's structure, plus the 0.02 eV by which relaxing widened it at the cell's k-point.", "With r²SCAN, VASP also relaxed the states that are stable or nearly so in a larger supercell, of 175 atoms whose images lie 12.8 Å apart, and corrected them likewise. That changed their energies by −0.01 eV at +1. HSE06 wasn't run in that cell, and its energies at those charges are given the same changes.", "As the Fermi level rises through the gap, the defect's charge goes from +1 to 0. (+1/0) is shallow: no deeper state of its electron was found, and a hydrogen-like model with a calculated band mass of 0.23 free-electron masses binds it by roughly 0.029 eV. No negative state was found to be stable in the gap.", "Counting from the valence-band top, the study from r²SCAN's energies, in HSE06's gap of 3.01 eV on r²SCAN's structure, has (+1/0) shallow, about 0.029 eV from the conduction-band bottom by a hydrogen-like model.", "At a charge of +1, it has 6 O at 2.09 to 2.17 Å, where In had 6 O at 2.18 Å.", "In HSE06 some of the charge is in a band at a charge of 0, so that state is left out.", "The defect's own relaxation in HSE06 gained 0.02 eV at +1.", "Where Zr has a partly filled d or f shell, its levels are less sure, since its starting structures and spins come from semilocal functionals, and a hybrid too can misplace such a shell. At a charge of −1 the extra electrons spread widely from each of the search's usual starting structures that settled in PBEsol, whose conduction band lies too low. So four distorted starting structures were relaxed again at a k-point where that band lies 1.12 eV higher. None gave a settled structure with those electrons localised in the gap. A DX centre isn't ruled out.", "These further numbers aren't settled. A state at a charge of 0 isn't counted, since some of the charge is in a band. If it is counted, then by HSE06's own states, at +1 and 0, (+1/0) lies 0.68 eV inside the conduction band. The energy of so spread an electron depends on the cell. At its one k-point, the perfect crystal's lowest empty level lies 0.98 eV above the conduction-band bottom, and the electron gains up to 0.18 eV by exchange with itself.", "A shallow level's depth isn't the hybrid's own, since the model takes its mass and permittivity from the study in r²SCAN. HSE06 often makes so wide a gap too narrow, by a few tenths of an eV or, in the widest, by over 2 eV, so levels may lie further from one edge or both than is given, and one just inside the true gap may be missed.", "The functionals r²SCAN, HSE06 and DD-RSH-CAM agree that this defect can turn positive (a donor level), and that it is stable at a charge of +1 and 0. A level counts here however deep it is, and needn't dope the crystal. Further charges may be stable in each. The one level that can be compared is (+1/0): r²SCAN, HSE06 and DD-RSH-CAM make it shallow by the same hydrogen-like model, and differ by under 1% of the gap. These results aren't independent: each hybrid starts from r²SCAN's structures and spins and tries no other charge, and r²SCAN takes HSE06's band edges.", "Across a series of dopants on In's site in this crystal, r²SCAN, HSE06 and DD-RSH-CAM only partly agree on the trend of the levels that all three give as values. Among 10 dopants, 23 pairs of those levels have the same charges and lie at least 5% of the gap apart in some functional, and all three put 18 of these pairs in the same order. That leaves out any level that one of them doesn't settle, on which they may agree less. On whether a dopant can turn positive, negative, both or neither anywhere in the gap, they agree for 10 of the 11 whose stable charges all three give."]}, "run_times": {"this_property": ["Our DFT code, r²SCAN single point (7 atoms, 121 k-points): 4 s on 4 vCPUs (AMD EPYC).", "Our DFT code, HSE06 single point with band energies (7 atoms, 121 k-points, bands at 3 k-points): 31 s on 16 vCPUs (AMD EPYC).", "Our DFT code, r²SCAN single point with band energies (7 atoms, 432 k-points, bands at 4 k-points): 5 s on 4 vCPUs (AMD EPYC).", "Our DFT code, r²SCAN DFPT Γ-point phonons, permittivity and Born charges with their ground state (7 atoms, 256 k-points, further k-points of its own for the field's response): 15 s on 16 vCPUs (AMD EPYC).", "pydefect, finite-size charge corrections, 13 runs: 1 to 3 s each on 4 vCPUs, summing to 26 s.", "Its runs, timed or not, include those on the perfect crystal, and the semilocal search for the defect's structures."]}}